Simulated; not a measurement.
{"formula": "C14H17N5O", "space_group": "P-1", "property": "orbital make-up of the electronic states", "method": {"name": "r²SCAN+rVV10, with Löwdin's projections of the states", "program": "our DFT code", "known_error": "In our tests on 61 crystals, our DFT code and VASP agreed within 0.05 eV on a centre and 1 point on a share nine times in ten, but another choice of orbitals often changes a share by 10 to 60% of itself, and typically moves a centre by 0.1 eV, or by 0.3 for an early metal's d and 0.7 for a metal's p."}, "notes": ["Our DFT code projects the states on free atoms' orbitals, made orthogonal by Löwdin's method, and our own script averages over energy, so counts and shares are approximate.", "A shell's centre is the mean energy of the middle 80% of its filled states, over all its element's atoms, and its marks are the means around their 10% and 90% points. Its count includes its share of the bonds, so a formally empty shell has one too.", "What a shell has below the lowest energy that is counted, as in the 2s bands of N, O and F, is left out, so its count can be short.", "Energies are from the valence-band top, and states are counted down to −12 eV. A shell may have gaps between its marks, so its centre is a mean and needn't be a level. Weight in a distant band can pull a mark far out, and the centre too.", "The shares of the highest filled and the lowest empty state are means over any states that are degenerate with them. Those within 0.3 eV can differ, since a flatter band nearby can outweigh that state.", "The rest of the states lies in shells that aren't named, such as most elements' outer s, or in no orbital, as between the atoms.", "The remaining notes are on the crystal's structure and ground state.", "In a crystal of molecules, the gap in r²SCAN+rVV10 was typically 35 to 45% narrower than by G₀W₀ in our tests."], "structure": {"cell": {"a": 5.201, "b": 7.623, "c": 16.221, "alpha": 89.79, "beta": 88.16, "gamma": 87.8}, "sites": [["C", "2i", 0.0191, 0.2471, 0.3522], ["C", "2i", 0.02, 0.7361, 0.4936], ["C", "2i", 0.1015, 0.213, 0.6694], ["C", "2i", 0.116, 0.6772, 0.3477], ["C", "2i", 0.1272, 0.7, 0.7982], ["C", "2i", 0.1433, 0.2656, 0.1652], ["C", "2i", 0.1408, 0.2619, 0.0713], ["C", "2i", 0.1462, 0.6925, 0.7068], ["C", "2i", 0.1728, 0.6536, 0.4284], ["C", "2i", 0.1946, 0.1594, 0.5202], ["C", "2i", 0.2549, 0.1338, 0.6037], ["C", "2i", 0.3356, 0.7572, 0.106], ["C", "2i", 0.3982, 0.2471, 0.9358], ["C", "2i", 0.4069, 0.2496, 0.0295], ["H", "2i", 0.0274, 0.1519, 0.0515], ["H", "2i", 0.0377, 0.3807, 0.0493], ["H", "2i", 0.2072, 0.1829, 0.3483], ["H", "2i", 0.2337, 0.6138, 0.2994], ["H", "2i", 0.2076, 0.5752, 0.8217], ["H", "2i", 0.2243, 0.1405, 0.1882], ["H", "2i", 0.2539, 0.8011, 0.8195], ["H", "2i", 0.2698, 0.3676, 0.1856], ["H", "2i", 0.2216, 0.8737, 0.0878], ["H", "2i", 0.2283, 0.6428, 0.089], ["H", "2i", 0.309, 0.0978, 0.4707], ["H", "2i", 0.2861, 0.3628, 0.915], ["H", "2i", 0.2912, 0.1344, 0.916], ["H", "2i", 0.3372, 0.5708, 0.4447], ["H", "2i", 0.3466, 0.7592, 0.173], ["H", "2i", 0.5121, 0.1313, 0.0509], ["H", "2i", 0.5181, 0.3611, 0.0488], ["O", "2i", 0.4088, 0.059, 0.7193], ["N", "2i", 0.1008, 0.7078, 0.5747], ["N", "2i", 0.1997, 0.1652, 0.7403], ["N", "2i", 0.33, 0.6233, 0.5881], ["N", "2i", 0.3564, 0.6144, 0.6672], ["N", "2i", 0.4439, 0.0386, 0.6358]], "relaxed_in": "r²SCAN+rVV10", "starting_structure": "a measured one from the Crystallography Open Database"}, "values": {"filled_shells": {"C 2p": {"electrons_per_atom": 2.9, "centre_eV": -4.48, "lower_mark_eV": -9.0, "upper_mark_eV": -1.3}, "H 1s": {"electrons_per_atom": 0.7, "centre_eV": -4.68, "lower_mark_eV": -9.4, "upper_mark_eV": -1.8}, "O 2p": {"electrons_per_atom": 3.8, "centre_eV": -5.82, "lower_mark_eV": -9.8, "upper_mark_eV": -2.5}, "N 2p": {"electrons_per_atom": 3.1, "centre_eV": -4.08, "lower_mark_eV": -9.5, "upper_mark_eV": -0.8}}, "shares_within_0.3_eV_of_the_valence_band_top_percent": {"C 2p": 61, "N 2p": 35, "H 1s": 2, "O 2p": 1, "the rest": 1}, "shares_within_0.3_eV_of_the_conduction_band_bottom_percent": {"C 2p": 43, "N 2p": 41, "O 2p": 14, "the rest": 2}, "shares_of_the_highest_filled_state_percent": {"C 2p": 63, "N 2p": 34, "H 1s": 2, "O 2p": 1, "the rest": 1}, "shares_of_the_lowest_empty_state_percent": {"C 2p": 43, "N 2p": 41, "O 2p": 14, "the rest": 2}}, "ground_state": {"method": "r²SCAN+rVV10", "program": "our DFT code", "energy_above_hull_meV_per_atom": 278, "magnetic_order": "none"}, "notes_on_the_results": {"notes": ["The remaining notes are on the crystal's structure and ground state.", "Its volume ends 6% smaller than in the measured structure from which it began. The calculation leaves out thermal and zero-point expansion."]}, "run_times": {"this_property": ["Our DFT code, r²SCAN+rVV10 single point with density of states (74 atoms, 60 k-points, 352-point k-mesh for the density of states): 3.2 min on 16 vCPUs (AMD EPYC)."]}}